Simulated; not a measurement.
{"formula": "RbPaSe2S", "space_group": "P4/mmm", "property": "band gap", "method": {"name": "HSE06, without phonons or spin–orbit coupling, but for the values that name the coupling", "program": "dft", "known_error": "In our three tests on gaps that end in an empty f level, HSE06 without spin–orbit coupling lay 0 to 1.1 eV above the measured optical gap."}, "notes": ["The change that spin–orbit coupling makes to the gap is from HSE06 made self-consistent with it.", "The remaining notes are on the crystal's structure and ground state.", "Few compounds of Pa have been made, so a missing competing phase is likelier than usual."], "structure": {"cell": {"a": 5.486, "c": 5.21}, "sites": [["Rb", "1a", 0, 0, 0], ["Pa", "1d", 0.5, 0.5, 0.5], ["Se", "2e", 0, 0.5, 0.5], ["S", "1c", 0.5, 0.5, 0]], "relaxed_in": "r²SCAN+rVV10", "starting_structure": "a calculated one from the Alexandria database"}, "values": {"band_gap_eV": 1.59, "gap_type": "direct", "valence_top_at": "A", "conduction_bottom_at": "A", "least_direct_gap_eV": 1.59, "band_gap_with_spin_orbit_eV": 1.33, "least_direct_gap_with_spin_orbit_eV": 1.33}, "ground_state": {"method": "r²SCAN+rVV10", "program": "dft", "energy_above_hull_meV_per_atom": 8, "band_gap_eV": 1.09, "band_gap_with_spin_orbit_eV": 0.8, "magnetic_order": "none"}, "run_times": {"this_property": ["HSE06 single point with band energies, 2 runs (5 atoms): 15 s (36 k-points, bands at 1 k-point) and 59 s (5×5×5 k-mesh, bands at 7 k-points) on 16 vCPUs (AMD EPYC).", "HSE06+SOC single point with band energies (5 atoms, 36 k-points, bands at 1 k-point): 80 s on 16 vCPUs (AMD EPYC).", "Together these used 41 vCPU-minutes."]}}